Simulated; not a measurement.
{"formula": "TiAu", "space_group": "P4/nmm", "property": "relaxed structure and ground state", "method": {"name": "HSEsol", "program": "dft", "in_general": "The crystal is relaxed with density functional theory in a plane-wave PAW code, using HSEsol, a hybrid of PBEsol with a quarter of exact exchange at short range, with spin. DFT starts from a learned potential's guess (PET-MAD or PET-OMat) where that lies near the starting structure, and from the starting structure too where the guess goes far. A few collinear magnetic orders are tried wherever a moment survives, and the relaxation keeps the starting symmetry unless such an order lowers it. All this is at 0 K, for perfectly ordered crystals, without zero-point energy, spin–orbit coupling, a Hubbard U or long-range dispersion forces. Here r²SCAN relaxes each crystal first and searches its magnetic orders. HSEsol then relaxes it again on a coarser k-mesh, and its energy is corrected to the usual mesh by the change that r²SCAN shows between the two. In HSE06, where we tested it, that leaves an error of about 2 meV per atom in an insulator, and up to 20 in a metal. Where both functionals give a crystal no moments and a gap of over 0.15 eV, and r²SCAN shows that the coarser mesh displaces its structure, that is corrected in the same way.", "caveats": ["HSEsol keeps HSE06's screening length, which HSE06's authors chose partly by its agreement with 13 solids' measured band gaps."]}, "notes": ["HSEsol began from r²SCAN's result, and ran on a coarser k-mesh. Its energy is corrected to the usual mesh by the change that r²SCAN shows between the two, which in a metal leaves it uncertain by 5 to 20 meV per atom."], "values": {"volume_Å3_per_atom": 16.26, "density_g_per_cm3": 12.5, "formation_energy_eV_per_atom": -0.453, "band_gap_eV": 0.0, "magnetic_order": "none"}, "structure": {"origin_choice": 2, "cell": {"a": 3.265, "c": 6.101}, "sites": [["Ti", "2c", 0.25, 0.25, 0.1348], ["Au", "2c", 0.25, 0.25, 0.6377]], "relaxed_in": "HSEsol", "starting_structure": "a calculated one from the Materials Project", "before_relaxation": {"space_group": "P4/nmm", "origin_choice": 2, "cell": {"a": 3.322, "c": 6.103}, "sites": [["Ti", "2c", 0.25, 0.25, 0.1355], ["Au", "2c", 0.25, 0.25, 0.6397]]}}, "notes_on_the_results": {"notes": ["Relaxed TiAu: space group P4/nmm, 4 atoms in the primitive cell, 16.26 Å³ per atom, 12.50 g/cm³", "Neighbours: Ti has 6 Au (4 at 2.69, 1 at 3.03 and 1 at 3.07 Å) and 8 Ti (4 at 2.84 and 4 at 3.26 Å). Au has 6 Ti (4 at 2.69, 1 at 3.03 and 1 at 3.07 Å) and 4 Au at 2.86 Å.", "Formation energy: −0.453 eV per atom, from ω-Ti (space group P6/mmm, ferrimagnetic in the lowest state that our search found in HSEsol, unlike the real metal; HSEsol puts this form 27 meV per atom lower than hcp Ti) and fcc Au (space group Fm-3m).", "Magnetism: no moments. No lower state with moments came from a search in r²SCAN, or from a start with high spins in HSEsol.", "r²SCAN had relaxed the crystal to 16.83 Å³ per atom.", "Band gap (HSEsol): none, so it is a metal."]}, "run_times": {"this_calculation": ["r²SCAN single point, 6 runs (4 atoms): from 3 s (486 k-points, light settings) to 22 s (3,150 k-points) on 4 vCPUs, summing to 48 s.", "r²SCAN relaxation (4 atoms, 512 k-points, 7 steps): 6 s on 4 vCPUs (AMD EPYC).", "r²SCAN relaxation (4 atoms, 3,150 k-points, 6 steps): 10 s on 16 vCPUs (AMD EPYC).", "HSEsol single point, 3 runs (4 atoms, 432 k-points): from 54 s to 3.7 min (spin-polarised) on 16 vCPUs, summing to 6.7 min.", "HSEsol relaxation (4 atoms, 432 k-points, 6 steps): 2.4 min on 16 vCPUs (AMD EPYC).", "Together these used 2.5 vCPU-hours."]}}